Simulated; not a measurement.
{"formula": "Cs2NbBr2Cl4", "space_group": "I4/mmm", "property": "magnetic ground state among collinear orders", "method": {"name": "r²SCAN+rVV10", "program": "dft", "known_error": "On insulators without a U in our tests, it told rightly whether a magnet has a net moment or is an antiferromagnet in 124 of 135, missed measured ordered moments by 0.4 μB on average, and gave an order to 9 of 22 that really have none. Its competing phases and elements may have used any of our builds. Put on one zero, their energies agreed within 0.13 meV per atom in nine of ten, but about one magnetic run in fifty ended in another state."}, "notes": ["The moments are spins alone, and a site's is that within a sphere whose radius is about 0.4 of its atom's shortest bond. That holds only a third to three quarters of a 4d or 5d ion's spin.", "Without a U, the gap in r²SCAN+rVV10 of a compound with moments on an open d shell can be several times too narrow."], "caution": "Some of these results are doubtful; see the notes after them.", "structure": {"cell": {"a": 7.375, "c": 10.356}, "sites": [["Cs", "4d", 0, 0.5, 0.25], ["Nb", "2a", 0, 0, 0], ["Br", "4e", 0, 0, 0.2511], ["Cl", "8h", 0.2318, 0.2318, 0]], "relaxed_in": "r²SCAN+rVV10", "starting_structure": "a calculated one from the Alexandria database"}, "values": {"magnetic_order": "ferromagnetic", "kind_of_order_is_decided_in_this_method": false, "net_moment_μB_per_formula_unit": 1.0, "magnetisation_T": 0.041, "site_moments_μB": {"Nb": 0.63}, "list_of_orders_from_another_structure_or_filling": [{"order": "parallel spins", "energy_meV_per_magnetic_atom": 0}, {"order": "spins opposed in 3/5 of the Nb–Nb pairs at 7.35 Å and all at 7.39 Å", "energy_meV_per_magnetic_atom": 0.6}, {"order": "spins opposed in 3/5 of the Nb–Nb pairs at 7.35 Å and none at 7.39 Å", "energy_meV_per_magnetic_atom": 0.6}, {"order": "spins opposed in 2/5 of the Nb–Nb pairs at 7.35 Å and all at 7.39 Å", "energy_meV_per_magnetic_atom": 1.0}]}, "ground_state": {"method": "r²SCAN+rVV10", "program": "dft", "energy_above_hull_meV_per_atom": 0}, "notes_on_the_results": {"notes": ["By their coarse meshes of k-points, the list's energies can be several meV off.", "The runs in the list of orders had another structure, spin state or filling of the orbitals than the ground state, so their energies don't measure the coupling of its spins.", "The magnetic order is undecided, since the lowest states are too close to rank with confidence. One of them has opposed spins and no net moment, and the values are for another.", "This is the lowest state found from 12 collinear starts. The list's distances and energies, per Nb, are from rougher runs with fewer k-points, on one structure close to the final one. With the two compared states relaxed and with the full k-points, the best other state lies 0.5 meV per Nb higher. In the rougher runs, an opposed order at +2.1 meV per Nb has a gap in r²SCAN+rVV10 that is 0.25 eV wider than parallel spins'. The list leaves out further states, from +2.1 up.", "Parallel spins gain 84 meV per Nb on leaving the crystal's symmetry, under which the electrons share a degenerate level's orbitals equally. That comes from filling some of those orbitals rather than others, together with the distortion, and mostly from the filling if the atoms hardly move.", "A distortion to a lower symmetry strains the crystal by up to 0.3% and shifts atoms by up to 0.02 Å, which is averaged out in the structure that is given."]}}